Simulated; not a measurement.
{"formula": "CuFeAsO6", "space_group": "C2/c", "property": "altermagnetism and spin splitting", "method": {"name": "r²SCAN+U (U = 3 eV on Cu and 2.5 eV on Fe)", "program": "dft", "known_error": "Its classing of a given order agreed with a second analysis for all 137 antiferromagnets in our tests, so it is as sure as the calculated order and structure."}, "notes": ["These values belong to the calculated collinear order, which may well not be the real one, and another order would have others.", "The remaining notes are on the crystal's structure and ground state.", "In our tests on ten oxides and oxychlorides of divalent Cu, the gap in r²SCAN with a U missed measured ones by 0.4 eV on average, and was from 1.0 too narrow to 0.4 too wide.", "r²SCAN+U can choose the wrong magnetic order, or give one to a crystal that really has none.", "Where Cu is beyond divalent, the gap and the moments can be false: r²SCAN with a U gave both to LaCuO₃, whose films are paramagnetic metals (Wang et al., arXiv:2504.07369, 2025).", "With a U, an order of the d orbitals can distort a crystal far more than it really does."], "caution": "The crystal's structure or ground state is in some doubt; see the notes after the results.", "structure": {"cell": {"a": 4.913, "b": 8.123, "c": 8.956, "beta": 96.36}, "sites": [["Cu", "4a", 0, 0, 0], ["Fe", "4e", 0, 0.3332, 0.25], ["As", "4e", 0, 0.668, 0.25], ["O", "8f", 0.1106, 0.4998, 0.1377], ["O", "8f", 0.1585, 0.1802, 0.6358], ["O", "8f", 0.1676, 0.1779, 0.1366]], "relaxed_in": "r²SCAN+U (U = 3 eV on Cu and 2.5 eV on Fe)", "starting_structure": "a calculated one from the Alexandria database"}, "values": {"is_altermagnet": false, "largest_spin_moment_within_a_sphere_μB": 2.55, "best_other_order_less_best_altermagnet_meV_per_magnetic_atom": -5.4}, "ground_state": {"method": "r²SCAN+U", "program": "dft", "energy_above_hull_meV_per_atom": 140, "magnetic_order": "antiferromagnetic", "kind_of_order_is_decided_in_this_method": false}, "notes_on_the_results": {"notes": ["In the calculated order, spins are parallel out to 3.42 Å, and opposed in all of the Cu–Fe pairs at 3.51 Å and in none at 3.76 Å. The real crystal's pattern can be another.", "It isn't an altermagnet, since a translation takes one spin's atoms to the other's, which makes the two spins' bands the same at every k-point. Of the orders that were searched, the best altermagnet lies 5.4 meV per Cu or Fe atom higher. That compares the best order of each sort on the structure and k-points of the search's rougher runs, and so leaves out what each gains by relaxing.", "The remaining notes are on the crystal's structure and ground state.", "The crystal's relaxation began in space group P-31c with 18 atoms in the primitive cell, and didn't keep that symmetry.", "The magnetic order is undecided, since the lowest states are too close to rank with confidence.", "Against the structure on which the magnetic orders were first compared, the lowest one's relaxation strains the crystal by up to 5.4% and shifts atoms by up to 0.11 Å."]}}